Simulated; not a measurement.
{"formula": "LiPbLaCl6", "space_group": "P-31c", "property": "relaxed structure and formation energy", "method": {"name": "r²SCAN+rVV10", "program": "dft"}, "notes": ["A learned potential took the relaxation's first steps, and DFT finished it. No distortion of lower symmetry was looked for, except any that an order of spins or orbitals brings, so the crystal may be unstable against one.", "The values with spin–orbit coupling rest on a further run, with no atom moved. All the others leave it out. In our tests on four compounds of Pb, formation energies lay 0.12 eV per atom below measured enthalpies on average without the coupling, and 0.03 below with it.", "The hull is built from a list of measured and predicted phases of these elements, in the same method. Most of those were relaxed by a learned potential and then loosely by DFT, which in a few left the potential's cell as it was.", "Without spin–orbit coupling, which lowers free atoms of Tl, Pb, Bi and Po, the cohesive energy is too high.", "The formation energy is relative to bcc Li, fcc Pb, double hcp La and Cl₂ molecules.", "Our list of phases has no other structure of this formula, so none was compared.", "Without spin–orbit coupling, the gap in r²SCAN+rVV10 of a halide of Tl or Pb is typically about 10% too narrow.", "With spin–orbit coupling a gap in r²SCAN+rVV10 is usually too narrow, so it needn't be nearer the real one than the gap without."], "values": {"formation_energy_eV_per_atom": -2.146, "energy_above_hull_meV_per_atom": 90, "cohesive_energy_eV_per_atom": 4.02, "band_gap_eV": 4.32, "gap_is_direct": false, "least_direct_gap_eV": 4.36, "density_g_per_cm3": 3.74, "volume_Å3_per_atom": 27.92, "magnetic_order": "none", "formation_energy_with_spin_orbit_eV_per_atom": -2.11, "band_gap_with_spin_orbit_eV": 3.59, "least_direct_gap_with_spin_orbit_eV": 3.65, "dimensions_of_bonding": 3, "is_polar": false, "nearest_neighbours_Å": {"Li–Cl": 2.58, "La–Cl": 2.79, "Pb–Cl": 2.89}, "neighbours": {"Li": "6 Cl at 2.58 Å [LiCl₆ octahedron]", "Pb": "6 Cl at 2.89 Å [PbCl₆ octahedron]", "La": "6 Cl at 2.79 Å [LaCl₆ octahedron, angles 81 to 94°]", "Cl": "1 Li at 2.58 Å, 1 La at 2.79 Å and 1 Pb at 2.89 Å"}, "shortest_distances_of_other_pairs_Å": {"Li–La": 3.95}, "lowest_mixture_of_other_formulas": [{"formula": "LaCl3", "space_group": "P6_3/m", "share_of_atoms": 0.444, "formation_energy_eV_per_atom": -2.871, "structure_is_from": "the Materials Project"}, {"formula": "PbCl2", "space_group": "Pnma", "share_of_atoms": 0.333, "formation_energy_eV_per_atom": -1.464, "structure_is_from": "the Materials Project"}, {"formula": "LiCl", "space_group": "Fm-3m", "share_of_atoms": 0.222, "formation_energy_eV_per_atom": -2.126, "structure_is_from": "the Materials Project"}], "energy_above_that_mixture_meV_per_atom": 90}, "structure": {"cell": {"a": 6.845, "c": 12.384}, "sites": [["Li", "2c", "1/3", "2/3", 0.25], ["Pb", "2b", 0, 0, 0], ["La", "2d", "2/3", "1/3", 0.25], ["Cl", "12i", 0.0244, 0.3632, 0.1291]], "relaxed_in": "r²SCAN+rVV10", "before_relaxation": {"source": "a calculated one from the Alexandria database", "space_group": "P-31c", "cell": {"a": 6.928, "c": 12.681}, "sites": [["Li", "2c", "1/3", "2/3", 0.25], ["Pb", "2b", 0, 0, 0], ["La", "2d", "2/3", "1/3", 0.25], ["Cl", "12i", 0.0188, 0.3584, 0.1312]]}}, "notes_on_the_results": {"notes": ["Through its 6 Cl, Li shares edges with 3 La, and corners with 6 Pb. Through its 6 Cl, Pb shares corners with 6 Li and 6 La. Through its 6 Cl, La shares edges with 3 Li, and corners with 6 Pb.", "No moments survive from a start with parallel spins.", "The band gap is indirect, from Γ to M. The least direct gap lies at Γ."], "on_the_method": {"known_error": "On compounds with a large volume per atom in our tests, it missed measured formation enthalpies by 0.06 eV per atom and volumes by 1.7% on average. Its competing phases and elements may have used any of our builds. Put on one zero, their energies agreed within 0.13 meV per atom in nine of ten, but about one magnetic run in fifty ended in another state."}}, "run_times": {"relaxation_and_ground_state": ["The learned potential PET-MAD, first guess at the structure, which DFT may not use (18 atoms): 11 s on 4 vCPUs (AMD EPYC).", "r²SCAN+rVV10 single point, 3 runs (18 atoms): from 11 s (18 k-points) to 25 s (32 k-points, spin-polarised) on 4 vCPUs (Intel Xeon), summing to 54 s.", "r²SCAN+rVV10 relaxation (18 atoms, 32 k-points, 5 steps): 12 s on 16 vCPUs (Intel Xeon).", "r²SCAN+rVV10 single point with band energies, 2 runs (18 atoms, 32 k-points): 9 s (bands at 25 k-points) and 9 s (bands at 15 k-points) on 16 vCPUs (Intel Xeon).", "r²SCAN+rVV10+SOC single point with band energies, 2 runs (18 atoms, 18 k-points): 18 s (with a search for the band edges over many further k-points) and 19 s (bands at 7 k-points) on 16 vCPUs (Intel Xeon).", "Together these used 22 vCPU-minutes."]}}